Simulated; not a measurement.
{"formula": "CdMo6Se8", "space_group": "R-3", "property": "orbital make-up of the electronic states", "method": {"name": "r²SCAN, with Löwdin's projections of the states", "program": "our DFT code", "known_error": "In our tests on 61 crystals, our DFT code and VASP agreed within 0.05 eV on a centre and 1 point on a share nine times in ten, but another choice of orbitals often changes a share by 10 to 60% of itself, and typically moves a centre by 0.1 eV, or by 0.3 for an early metal's d and 0.7 for a metal's p."}, "notes": ["Our DFT code projects the states on free atoms' orbitals, made orthogonal by Löwdin's method, and our own script averages over energy, so counts and shares are approximate.", "A shell's centre is the mean energy of the middle 80% of its filled states, over all its element's atoms, and its marks are the means around their 10% and 90% points. Its count includes its share of the bonds, so a formally empty shell has one too.", "In our tests against measurement (in arXiv:1505.05245 and arXiv:2007.11150), r²SCAN put the d states of Zn and Cd 1.6 to 3.2 eV too high.", "Energies are from the Fermi level, and states are counted down to −17 eV. A shell may have gaps between its marks, so its centre is a mean and needn't be a level. Weight in a distant band can pull a mark far out, and the centre too.", "Densities of states are of both spins, and are converged to about 5%, except beside narrow peaks and in dips. Those at the Fermi level are averaged over about 0.1 eV, so beside a steep edge they take in its tail.", "The rest of the states lies in shells that aren't named, such as most elements' outer s, or in no orbital, as between the atoms. Most metals' empty p shells aren't projected on, so their neighbours' counts and shares take in part of that weight.", "These states are calculated without spin–orbit coupling, which would split Se 4p."], "values": {"filled_shells": {"Cd 4d": {"electrons_per_atom": 10.0, "centre_eV": -9.35, "lower_mark_eV": -9.5, "upper_mark_eV": -9.3}, "Mo 4d": {"electrons_per_atom": 5.2, "centre_eV": -2.43, "lower_mark_eV": -6.1, "upper_mark_eV": -0.5}, "Se 4p": {"electrons_per_atom": 4.5, "centre_eV": -3.38, "lower_mark_eV": -5.4, "upper_mark_eV": -1.2}}, "states_at_the_fermi_level_per_eV_per_atom": 0.65, "mean_states_per_eV_per_atom_in_ranges_from_the_fermi_level": {"−1.5 to 0 eV": 0.73, "−0.3 to 0 eV": 0.49, "0 to 0.3 eV": 0.44, "0 to 1.5 eV": 0.18}, "shares_at_the_fermi_level_percent": {"Mo 4d": 64, "Se 4p": 31, "the rest": 5}, "states_at_the_fermi_level_per_eV_per_atom_of_its_element": {"Cd 4d": 0.007, "Mo 4d": 1.03, "Se 4p": 0.38}}, "structure": {"cell": {"a": 9.798, "c": 11.373}, "sites": [["Cd", "3a", 0, 0, 0], ["Mo", "18f", 0.0163, 0.1658, 0.4028], ["Se", "6c", 0, 0, 0.2272], ["Se", "18f", 0.0091, 0.3804, 0.2548]], "relaxed_in": "r²SCAN", "starting_structure": "a calculated one from the Materials Project"}, "ground_state": {"method": "r²SCAN", "program": "our DFT code", "energy_above_hull_meV_per_atom": 31, "magnetic_order": "none"}, "notes_on_the_results": {"notes": ["Within 1.5 eV of the Fermi level the density of states, per eV and atom and averaged over about 0.1 eV, is highest (1.06) at −1.25 eV. Unaveraged, it is under 0.002, as in a gap or a very light band, from about +0.28 to +0.53 eV."]}, "run_times": {"this_property": ["Our DFT code, r²SCAN single point with density of states (15 atoms, 5×5×5 k-mesh, 10×10×10 k-mesh for the density of states): 39 s on 16 vCPUs (AMD EPYC)."]}}